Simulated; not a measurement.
{"defect": "interstitial H", "place": "5.8 Å into the amorphous GeO₂ from interface 1, Ge(111) under GeO₂", "stack": "GeO₂ on Ge(111)", "series": ["interstitial H in a stack of GeO₂ on Ge(111), by its depth at interface 1, Ge(111) under GeO₂"], "model": "The clean cell has 187 atoms and is 12.0 × 10.6 Å in the plane. It repeats 16 Å of Ge and 12 Å of amorphous GeO₂, with no vacuum. In the plane the Ge has r²SCAN's lattice constant (a = 5.677 Å). The film is one small, fully bonded network of about 3.7 g/cm³, which stands in for the glass. The channel's atoms with one, two and three bonds to O number 7, 0 and 1 at interface 1, and 7, 0 and 1 at interface 2. The cell is one of 48 networks that were annealed by switching bonds under a model of springs, with four H atoms on chosen sorts of site. The learned potential PET-MAD relaxed the lowest, and r²SCAN chose among eight for a low energy, a clean gap, a small field in the channel and a usual density. The cell was aged until 47 anneals and pushes with PET-MAD proposed nothing that r²SCAN put 0.01 eV lower. r²SCAN then relaxed its atoms and its period. A real interface has many local structures, and this is only one.", "method": "Plane-wave PAW DFT in our DFT code, with waves that fade out about a cutoff of 510 eV and end at 561, the one k-point (¼, ¼, ¼) and 0.01 eV of Gaussian smearing. The meta-GGA r²SCAN and the screened hybrid HSE06 each relaxed all the atoms, at a fixed lattice. The learned potential PET-MAD, which knows no charge, relaxed 74 starts near this site and proposed 20 forms. Rough neutral single points, and then the relaxed states' orbitals, suggested which charges could be stable with the Fermi level between about -1.6 and 1.7 eV on HSE06's scale below. No charge past ±4 was tried, nor past ±2 in a cell that differs from the clean one only by an O atom or an added H. r²SCAN relaxed the likeliest forms, and some that were built by rule, with the charge +1, 0 or −1. In each charge that it held, it also relaxed any new form among the lowest two that another learned potential found from those forms and 32 or more distortions. That search had two rounds, whose starts and forms are counted together, repeats included. The second had more and other distortions, and handed up to twice as many forms to r²SCAN. HSE06 relaxed the lowest of them and further starts, with the charge +1, 0 or −1. Each charge's lowest state was then solved again, in every functional, with a free spin and a search for lower electronic states. A charge counts only if it stays at the defect. Its periodic images are removed by this study's own solution of Komsa and Pasquarello's model, with a Gaussian charge and a fitted dipole between layers of calculated permittivity, lined up at the far atoms. As a check, HSE06 relaxed each state again in a cell of twice the area, without that search. A layer's band edges are calculated apart, in the same functional on a k-mesh, and lined up by the potential at its inner atoms. They are the bulk material's, and lack a thin layer's confinement, though a monolayer's are those of the lone sheet. A crystal's have r²SCAN's shift from spin–orbit coupling, which nothing else has, and a glass's lie in the tails of its bands. No energy has vibrations or temperature.", "known_errors": "Against 10 measured levels of dangling bonds at Si and SiC under SiO₂, HSE06 was 0.58 eV off on average (28% of the gap). That failed our check, as it did no better between like cases than predicting no change. On Si its +1/0 levels were on average 0.31 eV too low (28%), and its 0/−1 levels 0.13 eV too high (12%). On SiC those of a C adatom over a second-layer C, which may not be the measured centre, were 2.01 eV too high (62%). Against 46 measured levels of main-group defects in bulk crystals, placed in the middle of such stacks' channels, HSE06 gave a value for 43, and was 0.13 eV off on average (7% of the gap). That missed our marks, but beat predicting no change between like cases. Against 24 measured levels of transition metals placed likewise, HSE06 was 0.18 eV off on average (13% of the gap). That passed our check. Against 9 measured levels in insulators, which are less surely assigned, HSE06 gave a value for 7, and was 0.54 eV off on average (8% of the insulator's calculated gap), mostly too low. That missed our marks, but beat predicting no change between like cases. Against 36 measured valence offsets at insulators, HSE06 was 0.73 eV off on average (36% of their size), mostly too low. That missed our marks, but beat predicting no change between like cases. HSE06's isotropic hyperfine couplings were a median of 22% from 9 measured ones. That missed our marks, but beat predicting no change between like cases. This stack's HSE06 barrier for holes from Ge into amorphous GeO₂, as a mean over its interfaces, is 0.59 eV (15%) under the median of 3 laboratories' measurements, which span 0.9 eV. A 4×4 k-mesh moved r²SCAN's formation energies of seven defects by up to 0.03 eV (about 1%) in a stack on Si that is 12 Å wide, and a Si vacancy's by 0.18 eV (about 5%) in one of 11 Å. The search for forms had one round unless the method says two, and it can miss a lower one, above all in a glass. After one round, a harder search put some charge over 0.1 eV lower in r²SCAN in 18 of 70 random defects, by 0.55 eV on average (19% of those formation energies) and up to 1.3. After two, a third round did so in 8 of 50 others, by 0.47 eV on average (23% of those formation energies) and up to 1.0. A state with fewer than two unpaired electrons had our DFT code's light search for lower electronic states, and its standard one lowered none of 180 such states. In 139 defects, VASP's r²SCAN levels on the same structures differed by 0.02 eV on average (0.8% of the first layer's HSE06 gap).", "notes": ["In HSE06 these atoms have left their sites in the clean stack, by up to 1.9 Å: in charge +1, O95 and O137; in charge −1, O172. The energies and levels of such a charge include that rearrangement.", "In HSE06's charge 0 and −1 the H is no atom or hydride, but still a proton on an anion, and each electron beyond charge +1 lies on the stack's own atoms beside it.", "The defect may have further levels in its own layer's wider gap, since a charge whose orbital lies in the bands of Ge can't be kept on it here.", "In charge +1 it lies 4.2 Å into the amorphous GeO₂ from interface 1, Ge(111) under GeO₂.", "At a level outside the gap of Ge, one of the two charges would in time give its carrier to those bands. It stays at the defect here, since this thin cell's gap is wider or its own atoms hold it."], "conventions": "Edges, levels and orbitals count from each functional's own valence edge of Ge, where that layer comes nearest to the defect. A formation energy has the Fermi level there, and exchanges atoms with H₂ molecules. Atoms keep their numbers in the clean stack. The near atoms' places count from the defect's centre, with z across the layers. Each is at its periodic image nearest that, so a bond may cross the cell's edge. An IAO charge is an atom's charge in our DFT code's intrinsic atomic orbitals. A distortion includes any shift of whole layers against each other, which so small a cell can exaggerate.", "band_edges_eV": {"HSE06": {"Ge": {"valence": 0.0, "conduction": 0.67}, "amorphous GeO₂": {"valence": -3.47, "conduction": 1.72}}, "HISS": {"Ge": {"valence": 0.0, "conduction": 0.93}, "amorphous GeO₂": {"valence": -3.98, "conduction": 2.3}}, "TASK": {"Ge": {"valence": 0.0, "conduction": 0.73}, "amorphous GeO₂": {"valence": -3.06, "conduction": 2.17}}, "r²SCAN": {"Ge": {"valence": 0.0, "conduction": 0.26}, "amorphous GeO₂": {"valence": -2.79, "conduction": 1.15}}, "G₀W₀ from HSE06, in the bulk crystal, on HSE06's scale, with no like correction to the defect's levels": {"known_error": "G₀W₀'s edges aren't shown to be better than the hybrids'.", "Ge": {"valence": -0.51, "conduction": 0.27}}}, "lowest held charges as the Fermi level rises through the gap of Ge": {"HSE06": ["+1"], "HISS": ["+1"], "TASK": ["+1", "−1"], "r²SCAN": ["+1"]}, "charge_transition_levels": [{"charges": "+1/0", "eV": {"HSE06": 1.24, "HISS": 1.53, "TASK": 0.6, "r²SCAN": 0.93}, "against Ge": {"over the conduction edge": ["HSE06", "HISS", "r²SCAN"], "in the gap": ["TASK"]}, "in_HSE06": {"both_charges_can_be_the_lowest": false, "mass_weighted_distortion_angstrom_root_u": 21.2, "note": "The two charges differ in their bonds, so the distortion and any relaxation energy include that rebonding, which may have a barrier.", "from the edges of Ge, eV": {"over_valence": 1.24, "under_conduction": -0.58}, "from the edges of amorphous GeO₂, eV": {"over_valence": 4.71, "under_conduction": 0.48}, "eV in a cell of twice the area": 1.2}}, {"charges": "+1/−1", "eV": {"HSE06": 0.81, "HISS": 1.08, "TASK": 0.43, "r²SCAN": 0.52}, "against Ge": {"over the conduction edge": ["HSE06", "HISS", "r²SCAN"], "in the gap": ["TASK"]}, "in_HSE06": {"both_charges_can_be_the_lowest": true, "mass_weighted_distortion_angstrom_root_u": 21.2, "note": "The two charges differ in their bonds, so the distortion and any relaxation energy include that rebonding, which may have a barrier.", "from the edges of Ge, eV": {"over_valence": 0.81, "under_conduction": -0.14}, "from the edges of amorphous GeO₂, eV": {"over_valence": 4.28, "under_conduction": 0.91}, "eV in a cell of twice the area": 0.8}}, {"charges": "0/−1", "eV": {"HSE06": 0.38, "HISS": 0.63, "TASK": 0.26, "r²SCAN": 0.11}, "against Ge": {"in the gap": ["HSE06", "HISS", "TASK", "r²SCAN"]}, "in_HSE06": {"both_charges_can_be_the_lowest": false, "mass_weighted_distortion_angstrom_root_u": 17.6, "note": "The two charges differ in their bonds, so the distortion and any relaxation energy include that rebonding, which may have a barrier.", "from the edges of Ge, eV": {"over_valence": 0.38, "under_conduction": 0.29}, "from the edges of amorphous GeO₂, eV": {"over_valence": 3.84, "under_conduction": 1.34}, "eV in a cell of twice the area": 0.39}}], "U = E(q+1) + E(q−1) − 2E(q), in eV, by q": {"0": {"HSE06": -0.86, "HISS": -0.89, "TASK": -0.34, "r²SCAN": -0.81}}, "charge_states": [{"charge": "+1", "formation_energy_eV": {"HSE06": -0.1, "HISS": -0.26, "r²SCAN": 0.13}, "in_HSE06": {"net_spin_moment_mu_B": 0, "atoms": [{"atom": "H188", "bonds_angstrom": {"O95": 1.017}, "iao_charge": 0.4}], "new_bonds_angstrom": {"O95–H188": 1.02}, "largest_move_of_a_host_atom_angstrom": {"within 5 Å": 2.53, "beyond": 1.12}, "included_correction_for_periodic_images_eV": 0.14, "near_atoms_angstrom": {"H96": [0.56, 0.51, -0.32], "O139": [-0.71, -0.44, -0.05], "O95": [1.34, 1.09, -0.58], "Ge97": [-1.12, -1.25, 1.49], "Ge124": [-1.7, -0.29, -1.51], "H188": [1.38, 1.21, -1.59], "O161": [-0.69, 0.69, -2.51], "O164": [0.24, -2.24, 1.94], "O144": [-1.25, -0.09, 2.76], "Ge109": [3.01, 0.5, -0.06], "O126": [-3.12, 0.59, -1.07], "O128": [1.2, -2.22, -2.23], "O181": [-2.53, -2.17, 1.11], "O182": [-2.17, -1.77, -2.25], "O184": [3.4, -0.76, -1.15], "O140": [1.74, 1.36, -3.09], "Ge119": [2.7, -2.36, -1.32]}}, "change of HSE06's formation energy in a cell of twice the area, eV": 0.02, "higher_forms_without_the_electronic_search": {"HSE06": [{"eV_higher": 0.18, "net_spin_moment_mu_B": 0, "new_bonds_angstrom": {"O161–H188": 1.06}}], "r²SCAN": [{"eV_higher": 0.18, "net_spin_moment_mu_B": 0, "new_bonds_angstrom": {"O126–H188": 1.0}}, {"eV_higher": 0.21, "net_spin_moment_mu_B": 0, "new_bonds_angstrom": {"O139–H188": 1.06}}, {"eV_higher": 0.35, "net_spin_moment_mu_B": 0, "new_bonds_angstrom": {"O172–H188": 1.03}}, {"eV_higher": 0.44, "net_spin_moment_mu_B": 0, "new_bonds_angstrom": {"O126–H188": 1.0}}]}}, {"charge": "0", "formation_energy_eV": {"HSE06": 1.14, "HISS": 1.27, "r²SCAN": 1.06}, "in_HSE06": {"net_spin_moment_mu_B": 1, "atoms": [{"atom": "H188", "bonds_angstrom": {"O139": 0.974}, "iao_charge": 0.4}, {"atom": "Ge97", "bonds_angstrom": {"O164": 1.765, "O181": 1.778, "O144": 1.804}, "bond_angles_degrees": [101.3, 106.3, 118.1], "iao_charge": 1.24, "iao_charge_in_the_clean_stack": 1.68}, {"atom": "O139", "bonds_angstrom": {"H188": 0.974, "Ge124": 1.721}, "bond_angles_degrees": [117.7], "iao_charge": -0.8, "iao_charge_in_the_clean_stack": -0.83}], "new_bonds_angstrom": {"O139–H188": 0.97}, "broken_bonds_angstrom": {"Ge97–O139": 3.15}, "largest_move_of_a_host_atom_angstrom": {"within 5 Å": 1.32, "beyond": 0.2}, "hirshfeld_spins": {"Ge97": 0.51, "O144": 0.14, "O181": 0.1, "O164": 0.09}, "hyperfine_couplings_MHz": [{"atom": "Ge97", "isotope": "Ge-73", "isotropic": -663.9, "principal_values": [-702.9, -644.8, -644.0]}, {"atom": "O144", "isotope": "O-17", "isotropic": -62.3, "principal_values": [-112.9, -37.8, -36.2]}, {"atom": "O181", "isotope": "O-17", "isotropic": -67.9, "principal_values": [-104.2, -50.3, -49.0]}, {"atom": "O164", "isotope": "O-17", "isotropic": -71.4, "principal_values": [-103.8, -55.7, -54.8]}], "included_correction_for_periodic_images_eV": 0.0, "near_atoms_angstrom": {"H188": [0.0, 0.0, 0.0], "O139": [-0.71, -0.63, -0.21], "O95": [1.49, 0.7, 0.75], "Ge124": [-1.67, -0.32, -1.61], "H96": [1.5, 0.81, 1.71], "O144": [-0.79, 0.08, 2.9], "O161": [-0.8, 0.37, -2.94], "Ge109": [3.06, 0.51, 0.01], "O164": [0.55, -2.21, 2.13], "O184": [2.83, -0.56, -1.33], "O126": [-3.04, 0.65, -1.14], "Ge97": [-1.03, -1.7, 2.74], "O128": [1.01, -2.44, -2.22], "O181": [-2.23, -2.28, 1.56], "Ge119": [2.53, -2.27, -1.36], "O182": [-2.33, -1.8, -2.27], "O140": [1.78, 1.43, -3.05]}}, "change of HSE06's formation energy in a cell of twice the area, eV": -0.02, "higher_forms_without_the_electronic_search": {"r²SCAN": [{"eV_higher": 0.14, "net_spin_moment_mu_B": 1, "new_bonds_angstrom": {"O172–H188": 0.98}, "broken_bonds_angstrom": {"Ge122–O172": 2.6}}]}}, {"charge": "−1", "formation_energy_eV": {"HSE06": 1.52, "HISS": 1.91, "r²SCAN": 1.17}, "in_HSE06": {"net_spin_moment_mu_B": 0, "atoms": [{"atom": "H188", "bonds_angstrom": {"O172": 0.975}, "iao_charge": 0.35}, {"atom": "Ge122", "bonds_angstrom": {"O153": 1.844, "O127": 1.858, "O151": 1.904}, "bond_angles_degrees": [95.4, 97.1, 97.8], "iao_charge": 0.85, "iao_charge_in_the_clean_stack": 1.67}, {"atom": "O172", "bonds_angstrom": {"H188": 0.975, "Ge103": 1.73}, "bond_angles_degrees": [109.0], "iao_charge": -0.8, "iao_charge_in_the_clean_stack": -0.83}], "new_bonds_angstrom": {"O172–H188": 0.98}, "broken_bonds_angstrom": {"Ge122–O172": 3.19}, "largest_move_of_a_host_atom_angstrom": {"within 5 Å": 1.61, "beyond": 0.5}, "included_correction_for_periodic_images_eV": 0.12, "near_atoms_angstrom": {"O139": [-0.76, -0.68, -0.13], "O95": [1.6, 0.65, 0.89], "Ge97": [-1.02, -1.25, 1.51], "Ge124": [-1.67, -0.32, -1.55], "H96": [1.74, 1.0, 1.78], "O144": [-1.02, 0.06, 2.66], "O161": [-0.73, 0.49, -2.74], "O164": [0.31, -2.28, 1.99], "Ge109": [3.11, 0.48, 0.05], "O184": [2.89, -0.59, -1.3], "O126": [-3.09, 0.59, -1.1], "O172": [-1.49, 3.09, -0.59], "O128": [1.1, -2.39, -2.31], "H188": [-2.2, 2.76, 0.0], "O181": [-2.39, -2.33, 1.47], "O182": [-2.25, -1.78, -2.33], "Ge119": [2.58, -2.3, -1.36], "O140": [1.82, 1.51, -3.04], "O151": [-2.5, 2.52, 3.12], "Ge122": [-3.68, 3.04, 1.73], "Ge103": [-1.81, 4.75, -0.97], "O127": [-5.11, 1.95, 2.19], "O153": [-4.28, 4.57, 2.56]}}, "change of HSE06's formation energy in a cell of twice the area, eV": -0.01, "higher_forms_without_the_electronic_search": {"HSE06": [{"eV_higher": 0.15, "net_spin_moment_mu_B": 0, "new_bonds_angstrom": {"Ge103–H188": 1.53}}], "r²SCAN": [{"eV_higher": 0.1, "net_spin_moment_mu_B": 0, "new_bonds_angstrom": {"Ge103–H188": 1.53}}, {"eV_higher": 0.25, "net_spin_moment_mu_B": 0, "new_bonds_angstrom": {"Ge103–H188": 1.51, "Ge119–O133": 2.03}, "broken_bonds_angstrom": {"Ge103–O133": 2.61}}, {"eV_higher": 0.31, "net_spin_moment_mu_B": 0, "new_bonds_angstrom": {"O172–H188": 0.99}, "broken_bonds_angstrom": {"Ge103–O172": 2.99}}, {"eV_higher": 0.43, "net_spin_moment_mu_B": 0, "new_bonds_angstrom": {"Ge97–H188": 1.57}}, {"eV_higher": 0.48, "net_spin_moment_mu_B": 0, "new_bonds_angstrom": {"Ge111–H188": 1.53}}, {"eV_higher": 0.81, "net_spin_moment_mu_B": 0, "new_bonds_angstrom": {"Ge115–H188": 1.55}}]}}], "agreement_of_the_functionals": {"formation_energies_of_one_sign": "2 of 3"}, "run_times": ["r²SCAN relaxation in our DFT code (187 atoms): 116 s on 16 vCPUs (AMD EPYC).", "search of the defect's forms with the learned potential PET-MAD, 2 runs (188 atoms): 244 to 374 s each on 16 vCPUs (AMD EPYC).", "r²SCAN single point with a search for lower states in our DFT code (187 atoms): 158 s on 16 vCPUs (AMD EPYC).", "r²SCAN rough single points on the proposed forms in our DFT code, 4 runs (188 atoms): 99 to 260 s each on 16 vCPUs (AMD EPYC, AMD EPYC 9755, Intel Xeon).", "r²SCAN relaxation in our DFT code, 32 runs (187 to 188 atoms): 12 to 25 s each on one H100.", "relaxations with a learned potential, and not DFT, 6 runs (188 atoms): 6 to 26 s each on one shared H100.", "r²SCAN single point with a search for lower states in our DFT code, 4 runs (188 atoms): 12 to 22 s each on one H100.", "HSE06 relaxation in our DFT code (187 atoms): 456 s on 16 vCPUs (AMD EPYC).", "HSE06 single point with a search for lower states in our DFT code, 5 runs (187 to 188 atoms): 40 to 68 s each on one H100.", "HSE06 relaxation in our DFT code, 8 runs (188 to 375 atoms): 19 to 125 s each on one H100.", "HISS single point with a search for lower states in our DFT code, 3 runs (188 atoms): 55 to 78 s each on one H100.", "HISS single point with a search for lower states in our DFT code (187 atoms): 71 s on one H200.", "TASK single point with a search for lower states in our DFT code, 3 runs (188 atoms): 12 to 18 s each on one H100.", "TASK single point with a search for lower states in our DFT code (187 atoms): 157 s on 16 vCPUs (AMD EPYC).", "HSE06 relaxation in our DFT code (374 atoms): 2,540 s on 60 vCPUs (Intel Xeon)."]}